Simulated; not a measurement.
{"title": "Diffusion of W through Zr, by vacancies", "series": ["Guests in Zr, on the host's site", "W in elemental metals, on the host's site"], "method": "Plane-wave PAW DFT in our DFT code, in a neutral periodic cell of the ideal crystal, of fixed size, at 0 K, with no zero-point energy or spin–orbit coupling. The learned potential PET-MAD-S 1.6 proposed starting structures, and gives none of the values. r²SCAN relaxed them with quicker settings: a 2×2×2 k-mesh, a smearing of 0.2 eV, coarser grids, larger cores for a host's late metals, and plane waves that fade out around 390 eV. r²SCAN's energies are single points at those structures, on a 5×5×4 mesh (interpolated from a coarser one) with that cutoff at 390 eV and a search for lower electronic and magnetic states, and are extrapolated from a smearing of 0.1 eV to none. PBEsol, RPBE and optB86b-vdW gave single points on the coarse mesh, with spin only where r²SCAN has moments and with those structures stretched to each one's own lattice, and take r²SCAN's correction for the mesh.", "search": "The potential found 10 forms and tried 78 paths between them. r²SCAN then made 17 relaxations, screened the saddles that could matter by single points, and made 11 climbing-image elastic bands, from bent starts. No saddle's vibrations were calculated. The search allows one vacancy, within 5.8 Å of the guest, and at most one host atom on a wrong site, so it leaves out clusters of vacancies. This is diffusion through the perfect lattice, while in a real film grain boundaries are often much faster.", "definitions": "The migration barrier is the highest saddle of the lowest path found on which the guest can travel without end, over the defect's lowest form. The pair has to travel as a whole, so the vacancy must also get round the guest, or leave it and come back. A binding energy is positive where the two attract. The activation energies are the highest saddle over the lone guest on its site, with and without the cost of making the vacancy, and hold at low temperature while few guests are paired. But where a vacancy costs less than the binding energy, most guests on these sites are paired in equilibrium, so the one with equilibrium vacancies counts from the pair, and equals the migration barrier. Clusters aren't allowed for. A guest that prefers another sort of site has to pay that difference too. A removed host atom joins the host. A relaxation volume is by how much the defect would swell the crystal at a fixed shape (which the bulk modulus also assumes), and directions are on the conventional cell's three axes.", "known_errors": "Against measurements, the main method's activation energies were 7% off on average (0.23 eV, and at worst 32% too low, for Pt in Pt) for self-diffusion in 9 metals, and 6% off on average (0.22 eV, and at worst 17% too high, for Al in Zr) for 14 solutes in Ni, W, Ti and Zr. Differences between guests in one host were off by 0.28 eV, which is 74% of their mean size, and 10 of the 11 over 0.3 eV had the right sign. That misses our mark for the differences. The barrier wasn't checked apart from the other terms. In tests, a final mesh 1.6 times as dense moved 9 barriers by 0.01 eV on average (0.4% of their size, and 0.03 eV at most), and 21 vacancies' formation energies by 0.03 eV on average (1.4% of their size, and 0.13 eV at most). Cells of twice the size moved 14 barriers by 0.09 eV on average (3.0% of their size, and 0.39 eV at most), and 12 vacancies' formation energies by 0.07 eV on average (2.3% of their size, and 0.29 eV at most). VASP in our DFT code's place moved 7 barriers by 0.01 eV on average (0.3% of their size, and 0.02 eV at most), and 4 vacancies' formation energies by 0.01 eV on average (0.3% of their size, and 0.02 eV at most). The search can miss a lower path or form. Of 53 routes that a test searched again, twice as hard and with other potentials, 4 ended with a saddle or a resting form over 0.1 eV lower, and 2 with one that much higher, by up to 23% of the barrier. Binding energies are less sure in proportion. The denser mesh moved 7 of them by 0.03 eV on average (9% of their size, and 0.06 eV at most), and the larger cells moved 10 by 0.04 eV (10%, and 0.14 eV at most).", "host": {"name": "Zr", "structure": "hexagonal close-packed", "space_group": "P6_3/mmc (194)", "r²SCAN lattice constants, Å": [3.245, 3.245, 5.155], "r²SCAN bulk modulus, GPa": 95, "supercell": "96 sites, at least 12.98 Å from their images"}, "values": {"migration barrier, eV": {"r²SCAN": 0.89, "PBEsol": 0.79, "RPBE": 0.81, "optB86b-vdW": 0.77}, "vacancy's formation energy, eV": {"r²SCAN": 2.29, "PBEsol": 2.18, "RPBE": 2.05, "optB86b-vdW": 2.17}, "activation energy with equilibrium vacancies, eV": {"r²SCAN": 2.98, "PBEsol": 2.79, "RPBE": 2.69, "optB86b-vdW": 2.76}, "binding energy of the lowest pair, eV": {"r²SCAN": 0.2, "PBEsol": 0.18, "RPBE": 0.17, "optB86b-vdW": 0.17}, "activation energy at a fixed concentration of vacancies, eV": {"r²SCAN": 0.69, "PBEsol": 0.61, "RPBE": 0.64, "optB86b-vdW": 0.6}, "r²SCAN binding energy of a pair 5.62 Å apart, partly with the quicker settings, eV": 0.02, "the path's highest hop that moves the guest": {"in which": "the guest moves 3.78 Å", "its top over the lowest pair, eV": {"r²SCAN": 0.89, "PBEsol": 0.79, "RPBE": 0.81, "optB86b-vdW": 0.77}}, "directions": "That barrier is for travel within the (0 0 1) plane or any equivalent. A vacancy that goes further than 5.8 Å from the guest wasn't tried, and might open more directions at that barrier.", "migration barrier in all three dimensions (an upper bound), eV": {"r²SCAN": 1.08, "PBEsol": 1.01, "RPBE": 0.97, "optB86b-vdW": 0.97}, "agreement": "r²SCAN, PBEsol, RPBE and optB86b-vdW put the migration barrier from 0.77 to 0.89 eV, a spread of 13% of r²SCAN's value."}, "rates": {"about": "Each is log₁₀ of a rate in s⁻¹, as ν exp(−E/kT) with that functional's energy. ν is 1.3 THz, the frequency in a sine-shaped well of the limiting hop's r²SCAN height, length and mass. That leaves out the entropy and the number of equivalent hops, which can add two or more decades, and an error of 0.1 eV is 0.75 decades at 400 °C.", "one pair's passages over the highest saddle": {"100 °C": {"r²SCAN": 0.1, "PBEsol": 1.5, "RPBE": 1.2, "optB86b-vdW": 1.7}, "400 °C": {"r²SCAN": 5.5, "PBEsol": 6.2, "RPBE": 6.1, "optB86b-vdW": 6.4}, "800 °C": {"r²SCAN": 8.0, "PBEsol": 8.4, "RPBE": 8.3, "optB86b-vdW": 8.5}}, "one guest atom's, with equilibrium vacancies": {"100 °C": {"r²SCAN": -28.1, "PBEsol": -25.5, "RPBE": -24.2, "optB86b-vdW": -25.2}, "400 °C": {"r²SCAN": -10.2, "PBEsol": -8.8, "RPBE": -8.0, "optB86b-vdW": -8.6}, "800 °C": {"r²SCAN": -1.9, "PBEsol": -1.0, "RPBE": -0.5, "optB86b-vdW": -0.9}}}, "the lowest form, in r²SCAN": {"form": "The guest is on a site of Zr, 0.31 Å from its centre. Empty site: Zr (3.5 Å from the guest).", "guest's nearest atoms' distances, Å": {"Zr": [2.97, 2.97, 3.0, 3.05, 3.05, 3.07, 3.07, 3.08, 3.08, 3.1, 3.59]}, "guest's moment, μB": 0.0, "relaxation volume, Å³": -20.3, "atoms around the guest (x y z from it, Å)": "Zr -1.36 2.64 0.00; Zr -2.97 -0.14 0.00; Zr 1.82 2.38 0.00; Zr 1.80 -0.96 2.27; Zr 1.80 -0.96 -2.27; Zr -1.31 -1.06 2.56; Zr -1.31 -1.06 -2.56; Zr 0.27 1.68 2.56; Zr 0.27 1.68 -2.56; Zr -1.22 -2.85 0.00"}, "the highest saddle, in r²SCAN": {"on a hop in which": "the guest moves 3.78 Å", "guest's nearest atoms' distances, Å": {"Zr": [2.63, 2.96, 2.96, 2.97, 2.97, 3.18]}, "guest's moment, μB": 0.0, "relaxation volume, Å³": -21.4, "atoms around the guest (x y z from it, Å)": "Zr 1.99 -1.73 0.00; Zr -1.51 0.24 2.54; Zr -1.51 0.24 -2.54; Zr 1.68 0.25 2.43; Zr 1.68 0.25 -2.43; Zr -2.97 1.13 0.00; Zr 0.11 -2.53 2.44; Zr 0.11 -2.53 -2.44"}, "path": {"about": "Energies here are r²SCAN's with the quicker settings, over form A, which is the lowest with the final ones. These hops can be repeated without end, and each round advances the guest by 2.81 Å along [2 1 0] on average.", "forms": {"A": {"energy, eV": 0.0, "form": "The guest is on a site of Zr, 0.31 Å from its centre. Empty site: Zr (3.5 Å from the guest)."}, "B": {"energy, eV": 0.06, "form": "The guest is on a site of Zr, 0.35 Å from its centre. Empty site: Zr (3.5 Å from the guest)."}, "C": {"energy, eV": 0.12, "form": "The guest is on a site of Zr, 0.32 Å from its centre. Empty or shared sites: Zr (3.5 Å from the guest), Zr (3.5 Å from the guest). An atom of Zr lies off the sites, 2.64 Å from the guest."}}, "hops": [{"from": "A", "to": "B", "in which": "an atom of Zr moves 2.68 Å", "top, eV": 0.22}, {"from": "B", "to": "A", "in which": "an atom of Zr moves 2.68 Å", "top, eV": 0.22}, {"from": "A", "to": "C", "in which": "an atom of Zr moves 1.42 Å", "top, eV": 0.19}, {"from": "C", "to": "A", "in which": "an atom of Zr moves 1.42 Å", "top, eV": 0.19}, {"from": "A", "to": "A", "in which": "the guest moves 3.78 Å", "top, eV": 0.95}]}, "run_times": ["r²SCAN relaxation of the perfect supercell, in our DFT code (96 atoms): 91 s on 16 vCPUs (AMD EPYC).", "r²SCAN single points at the full cutoff, on the fine mesh with a search for lower electronic states, and on the coarse mesh, in our DFT code, 7 runs (95 to 96 atoms): 557 to 1,292 s each on 16 vCPUs (AMD EPYC, Intel Xeon).", "single points in PBEsol, RPBE, optB86b-vdW, in our DFT code, 4 runs (95 to 96 atoms): 147 to 1,000 s each on 8 vCPUs (AMD EPYC).", "relaxations of a reference crystal or molecule in each functional, in our DFT code, 4 runs (1 to 2 atoms): 4 to 13 s each on 8 vCPUs (AMD EPYC).", "a search for forms and paths with the learned potential PET-MAD-S 1.6, which only proposes structures (95 atoms): 622 s on 8 vCPUs (Intel Xeon).", "a stretch of the search for the lowest path, which is many r²SCAN relaxations and elastic bands, in our DFT code, 5 runs (95 atoms): 4 to 3,814 s each on 16 vCPUs (AMD EPYC).", "a search for single sites' forms with the learned potential PET-MAD-S 1.6, which only proposes structures, 2 runs (95 to 96 atoms): 77 to 129 s each on 4 vCPUs (AMD EPYC).", "r²SCAN relaxations of one site, in our DFT code, 2 runs (95 to 96 atoms): 86 to 568 s each on 8 vCPUs (AMD EPYC)."]}